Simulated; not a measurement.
{"formula": "LaMgGa", "space_group": "P-62m", "property": "vacancy", "of": {"defect": "Ga vacancy", "site": ["Ga", "1a", 0, 0, 0], "charge": 0}, "method": {"name": "r²SCAN supercell, relaxed in a fixed cell", "program": "dft", "known_error": "In 25 pure metals the vacancy's energy was 0.3 eV from the measured one on average and up to 1.1 eV off; no alloy or metallic compound was checked, and of magnetic compounds only two oxides, whose O vacancies were 0.3 and 0.9 eV too high."}, "notes": ["It is in a supercell of 54 atoms that repeats every 9.3 Å.", "Its cell was run without spin, so no moment was looked for.", "In the compound the chemical potential of Ga is at most its element's, and wherever it is lower, the vacancy costs less by as much.", "An element's sites are numbered in the order in which the structure lists them."], "values": {"formation_energy_with_its_atom_put_in_its_element_eV": 2.45, "the_same_with_no_atom_moved_eV": 2.5, "element_as": "α-Ga (space group Cmce)", "change_of_net_moment_muB": null}, "structure": {"cell": {"a": 7.582, "c": 4.63}, "sites": [["La", "3f", 0.4234, 0, 0], ["Mg", "3g", 0.7589, 0, 0.5], ["Ga", "1a", 0, 0, 0], ["Ga", "2d", "1/3", "2/3", 0.5]], "relaxed_in": "r²SCAN", "starting_structure": "a measured one from the Crystallography Open Database"}, "ground_state": {"method": "r²SCAN", "program": "dft", "energy_above_hull_meV_per_atom": 0, "magnetic_order": "none"}, "notes_on_the_results": {"notes": ["Of the sites that DFT relaxed, the cheapest is Ga1.", "Relaxing moves the nearest atoms: 6 Mg by 0.01 Å inwards; 3 La by 0.09 Å inwards.", "A learned potential (PET-OMat) gave DFT its first guesses, and found no other low minimum by pushing the atoms around this vacancy. Also relaxed: Ga2, 0.05 eV higher (its largest move is Mg's 0.10 Å)."]}, "run_times": {"this_property": ["The learned potential PET-OMat, relaxations of a supercell with a vacancy (53 atoms, 2 defect positions): 37 s on 16 vCPUs (Intel Xeon).", "r²SCAN relaxation in a fixed cell, 3 runs (12 k-points, 4 steps): from 24 s (54 atoms) to 29 s (53 atoms) on 16 vCPUs (AMD EPYC), summing to 78 s.", "r²SCAN single point, 3 runs: from 9 s (9 atoms, 72 k-points) to 57 s (53 atoms, 12 k-points) on 4 vCPUs (AMD EPYC), summing to 98 s.", "r²SCAN single point, 3 runs (53 atoms): from 21 s (12 k-points) to 88 s (175 k-points) on 16 vCPUs (AMD EPYC), summing to 3.2 min.", "Together these used 89 vCPU-minutes.", "Its runs, timed or not, include those on the perfect crystal, but not any shared ones behind its element's energy."]}}